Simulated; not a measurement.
{"formula": "La2MgNi2", "space_group": "P4/mbm", "property": "optical response and colour of a metal", "method": {"name": "r²SCAN", "program": "dft", "known_error": "In our tests on 21 metals, its reflectance near 633 nm missed the measured one by 4 percentage points in the median, but by 19 to 28 in copper, TiN and AuAl₂, and in an earlier test by 38 in VN."}, "notes": ["The spectrum is that of independent particles, without local fields or spin–orbit coupling. The free electrons' damping isn't calculated, but taken as 0.1 eV. The transitions between bands are smeared by 0.1 eV, and their lifetimes, which would smooth peaks and dips, are left out.", "A reflectance is a flat surface's at normal incidence, and the colour is that of its mirror reflection in daylight. They and ε are means over polarisations. The film is free-standing and has that mean ε, and the sunlight is AM1.5G. The sphere is far smaller than the wavelength, and a value for a range is a mean over photon energy. The dip is the lowest clear local minimum from 390 to 750 nm, and its place is only rough.", "r²SCAN misplaces the f levels of La, so the transitions from or to them are unreliable.", "The lowest plasmon is taken as the first energy at which ε₁ rises through zero with an ε₂ under 2, or under 5 if that zero is sharp. The strongest peak of energy loss can lie far higher. Over 8 eV ε₁ often grazes zero, so the plasmon can be many eV wide, and another zero could have counted. Its energy hasn't been tested against measurement."], "caution": "The crystal's structure or ground state is in some doubt; see the notes after the results.", "values": {"unscreened_plasma_energy_of_free_electrons_eV": 3.3, "least_unscreened_plasma_energy_over_polarisations_eV": 3.14, "polarisation_of_plasmon_and_onset": "along c", "lowest_plasmon_eV": 11.65, "interband_onset_eV": null, "reflectance_percent": {"450 nm": 59, "550 nm": 59, "633 nm": 59, "650 nm": 60}, "permittivity_at_633_nm": {"ε1": -5.2, "ε2": 18}, "dip_in_reflectance": {"wavelength_nm": 600, "reflectance_percent": 57}, "interband_ε2": {"0.5 eV": 91, "0.75 eV": 53, "1 eV": 42, "1.25 eV": 33, "1.5 eV": 30, "2 eV": 18, "3 eV": 9.5, "5 eV": 4.8}, "plasmonic_quality_−ε1/ε2_at_633_nm": 0.29, "colour_CIELAB": {"L*": 81, "a*": -2, "b*": 0, "C*": 2}, "sunlight_absorbed_by_an_opaque_piece_percent": 37, "daylight_through_a_10_nm_film_percent": 23, "width_of_hyperbolic_range_eV": 0.0, "absorption_of_a_small_sphere_in_water_um2_per_um3": {"400 to 700 nm": 18, "700 to 1350 nm": 4.5}, "mean_interband_ε2_from_800_to_2500_nm": 45}, "structure": {"cell": {"a": 7.632, "c": 3.889}, "sites": [["La", "4g", 0.1731, 0.6731, 0], ["Mg", "2b", 0, 0, 0.5], ["Ni", "4h", 0.3805, 0.8805, 0.5]], "relaxed_in": "r²SCAN", "starting_structure": "a calculated one from the Materials Project"}, "ground_state": {"method": "r²SCAN", "program": "dft", "energy_above_hull_meV_per_atom": 0, "magnetic_order": "none"}, "notes_on_the_results": {"notes": ["The free electrons' plasma energy is 3.30 eV (3.1 across c and 3.6 along c). The plasmon is given for light polarised along c, where the crystal conducts best. That polarisation's ε₁ first rises through zero at 0.81 eV, but with an ε₂ of 42 that is too damped to count as a plasmon. The lowest zero that is sharp, or has little loss, is the plasmon at 11.65 eV.", "For light polarised along c, the ε₂ of the transitions between bands is already over 1 at 0.3 eV, the lowest energy that is looked at, so no onset is given. A clear window, in which it stays under 1 just above the plasmon, is looked for only where the plasmon lies under 5 eV.", "At 633 nm, depending on the polarisation, it reflects 60% across c and 56% along c, a contrast of 4 points.", "The absorption of a small sphere of it in water has no strong, clear peak between 0.5 and 5 eV, but rises to 109 μm² per μm³ by 5 eV. The sphere's plasmon needs ε₁ near −3.5 and a small ε₂.", "From 0.82 eV to 1.27 eV, ε₁ is negative for one polarisation and positive for another, and that is the widest of several such stretches. But to count as hyperbolic it has to be larger in size than ε₂ in both, and no such range is 0.05 eV wide. Within that stretch it comes nearest at 1.04 eV, where ε is −16 + 42i across c and 4.4 + 39i along c.", "The remaining notes are on the crystal's structure and ground state.", "Learned potentials relaxed some other structures of this formula and put them higher, and DFT didn't calculate them, so one may still be lower."]}, "run_times": {"this_property": ["r²SCAN single point with independent-particle optics (10 atoms, 252 k-points, 132 empty bands): 42 min on 4 vCPUs (Intel Xeon)."]}}